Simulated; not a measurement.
{"reaction": "[PtCl(OH)₅]²⁻ + Cl⁻ + H⁺ ⇌ [PtCl₂(OH)₄]²⁻ + H₂O", "what": "Exchange of hydroxide, oxide or water for Cl⁻, and a proton, to give Pt(IV) with 2 × chloride, at a net charge of −2", "ligand": {"name": "chloride", "as_a_neutral_molecule": "HCl", "SMILES_without_its_movable_protons,_and_with_its_donors_numbered": "[Cl-:1]"}, "about": "An equilibrium in water at 25 °C and infinite dilution, of the sort that decides what wet etches, cleans and polishes dissolve and keep in solution. A complex here has one central atom, and is given in its lowest form found, with whatever number of bound waters that has. Ions and ligands are crossed to fill series, so many of these species would really precipitate, polymerise or react further, or form too slowly to be seen, and none of that is considered.", "series": ["Exchange of hydroxide, oxide or water for Cl⁻, and a proton, to give M(IV) with 2 × chloride, at a net charge of −2", "Exchange of hydroxide, oxide or water for L, with a charge of −1, and a proton, to give Pt(IV) with 2 × L, at a net charge of −2", "Exchange of hydroxide, oxide or water for Cl⁻, and a proton, to give Pt(IV) with n × chloride, at a net charge of −2", "Exchange of hydroxide, oxide or water for Cl⁻, and a proton, to give Pt(IV) with 2 × chloride, at a net charge of q"], "method": {"solvent": "There are two models of the water, both inside a continuum. The fuller one gives each solute 12 explicit outer waters, beyond any that are bound to its centre. The other has no outer waters. The continuum has no hydrogen bonds, and hydrates small or highly charged ions too weakly, so without outer waters a reaction that neutralises charge is often too favourable by many powers of ten.", "structures": "The learned potential OrbMol-v2, with a cheap continuum and corrections from DFT, searched the number of bound waters, the donors, the protons' places, the shape and the conformation. The lowest forms were then relaxed in B3LYP-D4 by PySCF, in C-PCM water with SMD's radii, with def2-SVP on H to F, def2-TZVP on heavier atoms (less the main groups' f functions), and diffuse functions on N, chalcogens and halogens. They were ranked by their free energy in ωB97M-V, the main method, less 8 kJ/mol for each bound water, which is our estimate of its gain from outer waters. The lowest was given outer waters, as were any close second and any likely form with one or two more bound waters, which may last only among outer ones. The lowest of those was then taken, by that method and the potential's vibrations, or by DFT's own where those were in doubt. It's used in every method. The model with no outer waters uses the form from which that cluster was begun, which needn't be its own lowest. Except under its clusters, a species is described below as it is with no outer waters.", "outer_waters": "The learned potential searched about 250 arrangements of the outer waters on that form, and B3LYP-D4 relaxed the whole of the likeliest cluster in which the solute keeps its protons and ligands. Its vibrations are from one-sided differences of DFT's forces, less the potential's estimate of their anharmonic error. A solute X has the chemical potential of X(H₂O)₁₂, less that of (H₂O)₁₂ at a twelfth of the liquid's concentration. One minimum so stands for the liquid's many arrangements. Bound waters may come off as it relaxes, which leaves more than 12 outer ones, and those further ones are subtracted at water's own chemical potential. The solute's conformation isn't searched again among the waters, so it may keep an inner hydrogen bond that they would really open. A free ligand, or an ion with only water's ligands, usually has the mean of two or three independent searches. Any CCSD(T) value with outer waters is ωB97M-V's, plus what CCSD(T) changes in the reaction without them, in which each proton is for this counted as H₃O⁺ less H₂O. There is none if a species has another form among the waters.", "free_energies": "All methods share the terms for nuclear motion: a rigid rotor with B3LYP-D4's unscaled harmonic vibrations, from differences of its forces, with Grimme's free-rotor entropy for modes under about 100 cm⁻¹. Small imaginary wavenumbers, which waters' nearly free turns often give, count as real. The terms include the spin's multiplicity and the symmetry number, which for a complex and its clusters is that of its donors on the nearest ideal polyhedron, halved if it's chiral and its ligand isn't. A linear complex has the whole molecule's, if that is larger. Other forms, conformers and orbital degeneracy aren't counted. Solutes are at 1 mol/L, and water is the pure liquid.", "stand_ins": "So it searched again, with a closed-shell element standing in for the centre, for the forms and outer waters of [PtCl(OH)₅]²⁻, and for the forms and outer waters of [PtCl₂(OH)₄]²⁻. DFT relaxed both results with the real element, and the second was taken if it was clearly lower or a new form.", "energies": "Final energies are single points by PySCF, in the def2-TZVPD basis with density fitting, in SMD's continuum of water at 25 °C, with SMD18's radii for Br and I and at least 2 Å for each metal. Elements past Kr have def2's scalar-relativistic core potentials, and there is no other relativity, no spin–orbit coupling and no counterpoise correction. The second continuum is C-PCM, with 1.2 times the van der Waals radii (1.32 Å for H, and at least 2.4 Å for metals) and no surface tensions. The values in a vacuum are on the same structures. There most ions with two or more negative charges don't bind their last electrons, which only the basis holds in. CCSD(T) is a composite estimate of its basis limit in a vacuum, with ωB97M-V's solvation energy added: Hartree–Fock in quadruple zeta, MP2's correlation extrapolated from triple and quadruple zeta (both by PySCF), and Psi4's DLPNO-CCSD(T) less its local MP2 in triple zeta, with its normal cut-offs, but for a tight one on pairs and looser ones on triples. The bases are jun-cc-pV(n+d)Z for H, B to F and Al to Cl, cc-pwCVnZ for the d block, and aug-cc-pwCVnZ less its highest diffuse shell for the heavier p block, with core potentials from Cu on. The d block's outer cores and the heavier p block's d shells are correlated, and other cores are frozen. On 14 small reactions of ours, the local approximation was 0.014 eV (0.6% of their mean size) from canonical CCSD(T) on average, and at most 0.04 eV (3%), and bound every complex a little too weakly.", "water": "With outer waters, a water molecule's chemical potential is the step from (H₂O)₁₂ to (H₂O)₁₃, by the means of about 16 searches of each. Without them, it's that of one molecule in the continuum, at 55.34 mol/L.", "protons": "With outer waters, the proton's chemical potential is calculated, as the step from (H₂O)₁₂ to H⁺(H₂O)₁₂. Without them it isn't calculated: its hydration free energy is −1112.5 kJ/mol, which Tissandier and colleagues derived from measurements (as given by Kelly, Cramer and Truhlar, J. Phys. Chem. B 111, 408).", "properties": "Charges, spins and Wiberg's bond orders are of ωB97M-V's orbitals in SMD, in intrinsic atomic orbitals that are built on the free atoms' Hartree–Fock orbitals. The frontier levels are that calculation's too, where the lowest empty one is often a diffuse state, and the dipole is about the centre of mass.", "tests": "Of 464 species that were searched again with twice the starts, 13 came out over 14 kJ/mol lower with outer waters, which is 2.5 powers of ten in a constant, and 13 as much higher. The largest fall was 25 kJ/mol. Of 925 searches of outer waters on ions that had several, 1 ended over 25 kJ/mol above their middle one, or the lower of two. Such a stray is left out, but wouldn't be noticed in a complex with a ligand, which nearly always has only one. In 189 reactions with no outer waters, ωB97M-V/def2-QZVPPD was 2.9 kJ/mol from the main method on average (4.2% of their free energies' mean size). In 189 reactions with no outer waters, ωB97M-V by Psi4 was 0.9 kJ/mol from the main method on average (1.3% of their free energies' mean size).", "runs": "The runs below include those on rival forms, whose warnings needn't apply to the forms that are used."}, "results": [{"model": "with 12 outer waters", "equation": "[PtCl(OH)₅]²⁻ + Cl⁻ + H⁺ ⇌ [PtCl₂(OH)₄]²⁻ + H₂O", "known_error": "We found too few measured constants of this sort to check it. As a rough guide, this is the check of our binding constants. Against 553 binding constants that were measured, or follow from measured constants, ωB97M-V's values with 12 outer waters were 2.5 powers of ten off on average (50% of their mean size), with a mean error of +1.8.", "scatter": "Independent searches of one solute's outer waters scatter by about 6 kJ/mol, which here is a standard deviation of about 1.5 in the value.", "log₁₀ K of exchange": {"ωB97M-V": 5.5, "PBE0-D3(BJ)": 4.5, "r²SCAN-D4": 3.6, "CCSD(T)": 7.3}, "agreement": "The 4 methods agree in sign, and span 3.7, or 67% of ωB97M-V's value. They share the structures and the model of the water, whose errors aren't in that spread."}, {"model": "with no outer waters", "equation": "[PtCl(OH)₅]²⁻ + Cl⁻ + H⁺ ⇌ [PtCl₂(OH)₄]²⁻ + H₂O", "known_error": "We found too few measured constants of this sort to check it. As a rough guide, this is the check of our binding constants. Against 553 binding constants that were measured, or follow from measured constants, ωB97M-V's values with no outer waters were 9.3 powers of ten off on average (185% of their mean size), with a mean error of +9.3.", "log₁₀ K of exchange": {"ωB97M-V": 13.5, "PBE0-D3(BJ)": 16.8, "r²SCAN-D4": 15.5, "LC-ωPBE-D3(BJ)": 16.4, "CCSD(T)": 17.0}, "agreement": "The 5 methods agree in sign, and span 3.5, or 26% of ωB97M-V's value. They share the structures and the model of the water, whose errors aren't in that spread.", "in_another_continuum": {"ωB97M-V in C-PCM": 12.4}}], "free_energy's_parts_kJ_per_mol": {"ωB97M-V energy in a vacuum": -1521.3, "ωB97M-V SMD solvation": 289.8, "the protons' cited hydration": 1112.5, "B3LYP-D4 nuclear motion, with spin and symmetry": 41.8, "total with no outer waters": -77.2, "ωB97M-V change to the model with outer waters": 46.0, "total with 12 outer waters": -31.2}, "species": [{"species": "[PtCl(OH)₅]²⁻", "spin": "singlet", "spins_tried": ["singlet"], "coordination_number": 6, "shape": "octahedral", "opposite_each_other": ["Cl and OH", "OH and OH", "OH and OH"], "bonds_to_the_centre": [{"donor": "Cl", "B3LYP-D4_lengths_Å": [2.386], "ωB97M-V_bond_orders": [0.43]}, {"donor": "OH", "B3LYP-D4_lengths_Å": [2.008, 2.025, 2.028, 2.029, 2.03], "ωB97M-V_bond_orders": [0.49, 0.45, 0.45, 0.45, 0.45]}], "ωB97M-V_charges_e": {"Pt": 1.64, "Cl": -0.61, "OH, on average": -0.61}, "most_positive_proton": {"on": "O", "ωB97M-V_charge_e": 0.373, "B3LYP-D4_bond_length_Å": 0.971}, "ωB97M-V_levels_eV": {"highest filled": -9.196, "lowest empty": 0.644}, "ωB97M-V_dipole_D": 1.75, "ωB97M-V_SMD_solvation_energy_kJ_per_mol": -880.3, "CCSD_T1_diagnostic": 0.0189, "B3LYP-D4_zero_point_energy_kJ_per_mol": 175.9, "symmetry_number": 4, "searched": {"relaxations by the learned potential": 528, "constitutions ranked by DFT": 10, "forms that DFT began to relax": 10}, "its_clusters_with_outer_waters": [{"hydrogen_bonds_given_to_the_outer_waters": 4, "hydrogen_bonds_taken_from_them": 11, "ωB97M-V_charge_on_them_e": -0.77, "B3LYP-D4_bonds_to_the_centre_Å": {"Cl": [2.369], "OH": [2.017, 2.023, 2.028, 2.03, 2.031]}, "ωB97M-V_chemical_potential_less_that_with_no_outer_waters_kJ_per_mol": -36.0}]}, {"species": "Cl⁻", "spin": "singlet", "ωB97M-V_most_negative_donor's_charge_e": -1.0, "ωB97M-V_levels_eV": {"highest filled": -8.9, "lowest empty": 2.17}, "ωB97M-V_dipole_D": 0.0, "ωB97M-V_SMD_solvation_energy_kJ_per_mol": -269.7, "CCSD_T1_diagnostic": 0.0066, "B3LYP-D4_zero_point_energy_kJ_per_mol": 0.0, "symmetry_number": 1, "its_clusters_with_outer_waters": [{"hydrogen_bonds_given_to_the_outer_waters": 0, "hydrogen_bonds_taken_from_them": 4, "ωB97M-V_charge_on_them_e": -0.25, "ωB97M-V_chemical_potential_less_that_with_no_outer_waters_kJ_per_mol": -32.2}, {"hydrogen_bonds_given_to_the_outer_waters": 0, "hydrogen_bonds_taken_from_them": 4, "ωB97M-V_charge_on_them_e": -0.27, "ωB97M-V_chemical_potential_less_that_with_no_outer_waters_kJ_per_mol": -30.5}, {"hydrogen_bonds_given_to_the_outer_waters": 0, "hydrogen_bonds_taken_from_them": 4, "ωB97M-V_charge_on_them_e": -0.26, "ωB97M-V_chemical_potential_less_that_with_no_outer_waters_kJ_per_mol": -31.9}]}, {"species": "[PtCl₂(OH)₄]²⁻", "spin": "singlet", "spins_tried": ["singlet"], "coordination_number": 6, "shape": "octahedral", "opposite_each_other": ["Cl and OH", "Cl and OH", "OH and OH"], "bonds_to_the_centre": [{"donor": "Cl", "B3LYP-D4_lengths_Å": [2.385, 2.387], "ωB97M-V_bond_orders": [0.44, 0.44]}, {"donor": "OH", "B3LYP-D4_lengths_Å": [2.011, 2.011, 2.028, 2.033], "ωB97M-V_bond_orders": [0.48, 0.49, 0.45, 0.45]}], "ωB97M-V_charges_e": {"Pt": 1.56, "Cl, on average": -0.61, "OH, on average": -0.59}, "most_positive_proton": {"on": "O", "ωB97M-V_charge_e": 0.374, "B3LYP-D4_bond_length_Å": 0.971}, "ωB97M-V_levels_eV": {"highest filled": -9.216, "lowest empty": 0.305}, "ωB97M-V_dipole_D": 2.41, "ωB97M-V_SMD_solvation_energy_kJ_per_mol": -829.4, "CCSD_T1_diagnostic": 0.0183, "B3LYP-D4_zero_point_energy_kJ_per_mol": 144.5, "symmetry_number": 2, "searched": {"relaxations by the learned potential": 528, "constitutions ranked by DFT": 12, "forms that DFT began to relax": 13}, "B3LYP-D4_harmonic_wavenumbers_cm⁻¹": "54 136 154 168 182 200 217 221 227 232 249 257 292 297 314 502 534 535 539 924 952 961 975 3740 3753 3765 3785", "B3LYP-D4_atoms_Å": "Pt 0.000 0.000 0.000; Cl -1.401 0.961 1.676; Cl -1.886 -0.427 -1.397; O 0.318 1.790 -0.898; O -0.183 -1.840 0.846; O 1.260 -0.817 -1.337; O 1.613 0.338 1.153; H 1.009 2.203 -0.356; H -1.111 -2.094 0.735; H 1.430 -0.093 -1.962; H 2.335 -0.027 0.616", "its_clusters_with_outer_waters": [{"hydrogen_bonds_given_to_the_outer_waters": 4, "hydrogen_bonds_taken_from_them": 8, "ωB97M-V_charge_on_them_e": -0.56, "B3LYP-D4_bonds_to_the_centre_Å": {"Cl": [2.37, 2.377], "OH": [2.014, 2.022, 2.028, 2.029]}, "ωB97M-V_chemical_potential_less_that_with_no_outer_waters_kJ_per_mol": -23.6}], "the_first_cluster's_B3LYP-D4_atoms_Å": "Pt 0.000 0.000 0.000; Cl -0.696 0.578 2.191; Cl -2.239 -0.457 -0.652; O -0.236 1.920 -0.608; O 0.315 -1.925 0.559; O 0.666 -0.491 -1.845; O 1.894 0.415 0.545; H 0.447 2.457 -0.160; H -0.428 -2.470 0.243; H 0.294 0.171 -2.457; H 2.509 -0.034 -0.077; O 3.969 -1.007 -0.803; H 3.398 -1.806 -0.893; H 4.434 -1.169 0.049; O -0.290 1.940 -3.287; H -1.249 2.086 -3.432; H -0.202 2.037 -2.301; O 2.834 -0.403 2.943; H 2.444 -0.054 2.097; H 2.324 -1.233 3.087; O 2.126 3.056 0.700; H 2.143 2.058 0.686; H 1.962 3.289 1.626; O 4.978 -1.693 1.750; H 4.279 -1.187 2.234; H 4.609 -2.601 1.704; O -2.678 2.948 -0.544; H -3.231 2.296 -0.088; H -1.756 2.557 -0.502; O 2.273 -3.188 -0.700; H 1.550 -2.682 -0.220; H 1.854 -3.421 -1.550; O -3.075 2.546 -3.248; H -3.005 2.689 -2.270; H -3.634 1.760 -3.343; O 0.346 -2.951 -2.760; H 0.194 -2.920 -3.715; H 0.431 -1.994 -2.460; O -1.639 -3.630 -0.962; H -2.127 -2.786 -0.942; H -0.969 -3.486 -1.672; O 1.380 -2.792 2.881; H 2.101 -3.353 2.528; H 0.920 -2.458 2.064; O 3.529 -4.113 1.518; H 3.798 -5.043 1.548; H 3.116 -3.974 0.631"}], "run_times": ["a search by a learned potential (OrbMol-v2, with a cheap continuum), with single points by B3LYP-D4 in C-PCM water in PySCF, 3 runs (3 to 15 atoms): 18 to 65 s each on 8 vCPUs (AMD EPYC, Intel Xeon).", "relaxation of the likeliest forms by B3LYP-D4 in C-PCM water, in PySCF, 5 runs (11 to 12 atoms): 48 to 334 s each on 8 vCPUs (AMD EPYC, Intel Xeon).", "a search by a learned potential (OrbMol-v2, with a cheap continuum), with single points and forces by B3LYP-D4 in C-PCM water in PySCF, 2 runs (14 to 15 atoms): 111 to 122 s each on 8 vCPUs (Intel Xeon).", "a search by a learned potential (OrbMol-v2, with a cheap continuum and a closed-shell stand-in for the centre), with single points and forces by B3LYP-D4 in C-PCM water in PySCF, 4 runs (11 to 12 atoms): 116 to 141 s each on 8 vCPUs (AMD EPYC, Intel Xeon).", "relaxation of the likeliest forms by B3LYP-D4 in C-PCM water, in PySCF (3 atoms): 17 s on 4 vCPUs (AMD EPYC).", "vibrations by B3LYP-D4 in C-PCM water, in PySCF (3 atoms): 5 s on 4 vCPUs (AMD EPYC).", "def2-TZVPD single points in PySCF, in four functionals in SMD water, and in ωB97M-V also in C-PCM and a vacuum, 10 runs (1 to 12 atoms): 9 to 305 s each on 4 vCPUs (AMD EPYC, Intel Xeon).", "vibrations by B3LYP-D4 in C-PCM water, in PySCF, 2 runs (11 to 12 atoms): 93 to 121 s each on 16 vCPUs (AMD EPYC, Intel Xeon).", "a search of outer waters by a learned potential (OrbMol-v2, with a cheap continuum), 5 runs (37 to 48 atoms): 419 to 888 s each on 32 vCPUs (AMD EPYC).", "relaxation with outer waters by B3LYP-D4 in C-PCM water, in PySCF, 7 runs (37 to 48 atoms): 310 to 1,080 s each on 16 vCPUs (AMD EPYC, Intel Xeon).", "a search of outer waters by a learned potential (OrbMol-v2, with a cheap continuum), with a closed-shell stand-in for the centre, 2 runs (47 to 48 atoms): 1,080 to 1,286 s each on 32 vCPUs (AMD EPYC).", "vibrations with outer waters by B3LYP-D4 in C-PCM water, in PySCF, 7 runs (37 to 48 atoms): 642 to 1,635 s each on 32 vCPUs (AMD EPYC).", "def2-TZVPD single points in PySCF, in three functionals in SMD water, 2 runs (47 to 48 atoms): 1,224 to 1,322 s each on 16 vCPUs (AMD EPYC).", "single point by B3LYP-D4 in C-PCM water, in PySCF (1 atoms): 11 s on 4 vCPUs (AMD EPYC).", "def2-TZVPD single points in PySCF, in three functionals in SMD water, 3 runs (37 atoms): 535 to 639 s each on 8 vCPUs (AMD EPYC, Intel Xeon)."]}